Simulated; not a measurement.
{"formula": "BiIn2S4", "space_group": "P4/nnc", "property": "electronic permittivity and Born charges", "method": {"name": "HSE06 perturbation theory, with the ions held, on the structure from r²SCAN+rVV10", "program": "dft", "known_error": "In our tests of HSE06 on 19 crystals without moments, the electronic permittivity was typically 2% from the measured one, and at worst 35% too low."}, "notes": ["Those differ slightly, which adds to the error of any difference between the runs, and can by itself fail a check.", "The indices and the reflectance, at normal incidence, hold well below the gap and above the vibrations, and the polarisability is by Clausius and Mossotti's relation. A single permittivity is a mean over directions, and the single index and the reflectance follow from the mean electronic permittivity. The principal indices are listed lowest first, and the birefringence is their spread.", "Tensors have x along a and y in the plane of a and b, and a Born tensor is that of the atom at its site's listed position, with a row for each direction of the field. An element's sites are numbered in the structure's order.", "The structure's stability wasn't tested in HSE06.", "The values leave out spin–orbit coupling.", "The remaining notes are on the crystal's structure and ground state.", "Without spin–orbit coupling, the gap in r²SCAN+rVV10 of a compound of Pb, Bi or Po can be far wider than the real one, as it is in PbTe and Bi₂Te₃.", "With spin–orbit coupling a gap in r²SCAN+rVV10 is usually too narrow, so it needn't be nearer the real one than the gap without."], "caution": "Some of these results are doubtful; see the notes after them.", "values": {"electronic_permittivity": 6.33, "refractive_index": 2.52, "principal_refractive_indices": [2.51, 2.51, 2.528], "birefringence": 0.018, "reflectance_below_the_gap": 0.186, "electronic_polarisability_Å3_per_formula_unit": 28.9, "electronic_permittivity_tensor": [[6.3, 0, 0], [0, 6.3, 0], [0, 0, 6.39]], "born_charges_e": [{"site": "Bi", "mean": 3.3, "tensor": [[4.64, 1.07, 0], [-1.07, 4.64, 0], [0, 0, 0.63]]}, {"site": "In1", "mean": 2.78, "tensor": [[3.5, 0, 0], [0, 1.56, 0], [0, 0, 3.28]]}, {"site": "In2", "mean": 3.02, "tensor": [[2.55, -0.87, 0], [0.87, 2.55, 0], [0, 0, 3.97]]}, {"site": "S", "mean": -2.27, "tensor": [[-3.58, -0.2, 0.1], [0.01, -1.28, -0.08], [0.28, -0.06, -1.97]]}]}, "structure": {"origin_choice": 2, "cell": {"a": 7.565, "c": 13.199}, "sites": [["Bi", "4e", 0.25, 0.25, 0.1284], ["In", "4c", 0.25, 0.75, 0.75], ["In", "4d", 0.25, 0.75, 0], ["S", "16k", 0.0797, 0.5724, 0.6256]], "relaxed_in": "r²SCAN+rVV10", "starting_structure": "a guess, made by putting other elements into another crystal's structure, and relaxing or resizing it with learned potentials"}, "ground_state": {"method": "r²SCAN+rVV10", "program": "dft", "energy_above_hull_meV_per_atom": 41, "magnetic_order": "none"}, "notes_on_the_results": {"notes": ["The field's k-mesh was a little too coarse. So HSE06's response is corrected by two thirds of the change that r²SCAN shows from that mesh to a converged one, since HSE06's electronic permittivity changed by about that share in our tests. Uncorrected, the mean electronic permittivity is 6.20."]}, "run_times": {"this_property": ["HSE06 single point (28 atoms, 8 k-points): 32 s on 16 vCPUs (AMD EPYC).", "HSE06 DFPT permittivity and Born charges with their ground state (28 atoms, 8 k-points): 16 min on 32 vCPUs (AMD EPYC).", "r²SCAN DFPT permittivity and Born charges with their ground state (28 atoms, 8 k-points): 3.0 min on 16 vCPUs (AMD EPYC).", "r²SCAN DFPT permittivity and Born charges with their ground state (28 atoms, 18 k-points, further k-points of its own for the field's response): 45 s on 16 vCPUs (AMD EPYC).", "Together these used 9.4 vCPU-hours."]}}